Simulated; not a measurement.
{"formula": "Pd3Pt4In", "space_group": "I4/mmm", "property": "electric field gradients and quadrupole couplings", "method": {"name": "r²SCAN", "program": "our DFT code", "known_error": "These runs use our DFT code's usual PAW data, as the ground state did."}, "notes": ["The gradients are for atoms at rest. Vzz is the tensor's principal value of largest size. A coupling is the size of eQVzz/h, for the isotope's tabulated quadrupole moment Q (Stone, IAEA, INDC(NDS)-0833, 2021). A site's number counts its element's sites in the structure's order.", "Spin–orbit coupling is left out, which can move the gradients at and beside Pt and In. In our tests it moved some heavy elements' by next to nothing, and Bi's in Bi₂Se₃ by over half.", "We haven't compared a gradient at Pt with measurement, so the known error doesn't cover it.", "The gradients are those of the magnetic state, whose order, uneven filling of the orbitals or slight distortion can give a site a gradient or an asymmetry that the structure's symmetry forbids. Where it makes a site's atoms differ, the largest is given. An NQR line leaves out the hyperfine field of that order, which would split it."], "caution": "Some of these results are doubtful; see the notes after them.", "values": {"sites": {"Pd1": {"Vzz_1e21_V_per_m2": -4.19, "asymmetry": 0.0, "isotope": "105Pd", "quadrupole_coupling_size_MHz": 66.8, "highest_NQR_line_MHz": 20.0}, "Pd2": {"Vzz_1e21_V_per_m2": -0.03}, "Pt": {"Vzz_1e21_V_per_m2": -3.16, "asymmetry": 0.04, "Vzz_axis": "at right angles to c"}, "In": {"Vzz_1e21_V_per_m2": -2.34, "asymmetry": 0.0, "isotope": "115In", "quadrupole_coupling_size_MHz": 43.6, "highest_NQR_line_MHz": 7.27}}}, "structure": {"cell": {"a": 3.94, "c": 16.05}, "sites": [["Pd", "2a", 0, 0, 0], ["Pd", "4e", 0, 0, 0.2485], ["Pt", "8g", 0, 0.5, 0.1268], ["In", "2b", 0, 0, 0.5]], "relaxed_in": "r²SCAN", "starting_structure": "a calculated one from the Alexandria database"}, "ground_state": {"method": "r²SCAN", "program": "our DFT code", "energy_above_hull_meV_per_atom": 18, "magnetic_order": "ferromagnetic", "kind_of_order_is_decided_in_this_method": false}, "notes_on_the_results": {"notes": ["Among the atoms of Pt, Vzz lies along 2 different directions.", "By Löwdin's projections in our DFT code, Pt's d orbitals hold 9.02 electrons, and dxy + dx²−y² − (dxz + dyz)/2 − dz² is +0.05, with z along the axis of Vzz. These counts move charge from anions to cations, so they compare only between sites with like neighbours, and to about 0.03 electron. A positive imbalance makes Vzz more positive, but uneven p orbitals, which aren't counted, often outweigh it.", "The gradient at Pd1, Pd2 and Pt is what is left of large parts that cancel. In our repeats of gradients over 0.3 × 10²¹ V/m² that passed our other checks, our DFT code's and VASP's sizes differed by over a quarter at 3 of 36 sites of Pd.", "At Pd1, Pd2 and In, a coarser mesh of k-points may change the gradient by up to a quarter, or by 0.04 × 10²¹ V/m² where it is small.", "At Pd2 the asymmetry comes out as 0.00, and 105Pd's coupling and highest NQR line as 0.528 and 0.158 MHz. Only Vzz is given as a value, and it shows only that the gradient is near zero, since in a metal so small a one may be mostly the k-mesh's noise.", "The remaining notes are on the crystal's structure and ground state.", "The magnetic order is undecided, since the lowest states are too close to rank with confidence. DFT often gives a metal weak moments that the real one lacks, so this one's may not be real.", "The moments vanish in a run with spin–orbit coupling, so the magnetic order that is given may exist only without it."]}, "run_times": {"this_property": ["Our DFT code, r²SCAN single point with electric field gradients (8 atoms, 3,087 k-points, spin-polarised): 1.7 min on 16 vCPUs (Intel Xeon).", "Our DFT code, r²SCAN single point with electric field gradients on a coarser k-mesh as a check (8 atoms, 1,600 k-points, spin-polarised): 5.6 min on 4 vCPUs (Intel Xeon).", "Our DFT code, r²SCAN single point (8 atoms, 675 k-points, spin-polarised): 75 s on 4 vCPUs (AMD EPYC).", "Together these used 55 vCPU-minutes."]}}